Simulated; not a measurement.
{"formula": "BaMnSe3", "space_group": "P6_3/mmc", "property": "electric field gradients and quadrupole couplings", "method": {"name": "r²SCAN+rVV10", "program": "dft", "known_error": "These runs use the DFT code's usual PAW data, as the ground state did."}, "notes": ["The gradients are for atoms at rest. Vzz is the tensor's principal value of largest size. A coupling is the size of eQVzz/h, for the isotope's tabulated quadrupole moment Q (Stone, IAEA, INDC(NDS)-0833, 2021).", "The gradients are those of the magnetic state, whose order, uneven filling of the orbitals or slight distortion can give a site a gradient or an asymmetry that the structure's symmetry forbids. Where it makes a site's atoms differ, the largest is given. An NQR line leaves out the hyperfine field of that order, which would split it.", "The remaining notes are on the crystal's structure and ground state.", "r²SCAN+rVV10 can give a metal moments that are too large, or that the real one lacks, and can choose the wrong order."], "caution": "Some of these results are doubtful; see the notes after them.", "structure": {"cell": {"a": 6.93, "c": 6.011}, "sites": [["Ba", "2c", "1/3", "2/3", 0.25], ["Mn", "2a", 0, 0, 0], ["Se", "6h", 0.8353, 0.6706, 0.25]], "relaxed_in": "r²SCAN+rVV10", "starting_structure": "a calculated one from the Alexandria database"}, "values": {"sites": {"Ba": {"Vzz_1e21_V_per_m2": 8.65, "asymmetry": 0.03, "isotope": "137Ba", "quadrupole_coupling_size_MHz": 49.4, "highest_NQR_line_MHz": 24.7}, "Mn": {"Vzz_1e21_V_per_m2": -0.85, "asymmetry": 0.02, "Vzz_axis": "along c", "isotope": "55Mn", "quadrupole_coupling_size_MHz": 6.79, "highest_NQR_line_MHz": 2.04}, "Se": {"Vzz_1e21_V_per_m2": -19.9, "asymmetry": 0.42}}}, "ground_state": {"method": "r²SCAN+rVV10", "program": "dft", "energy_above_hull_meV_per_atom": 29, "magnetic_order": "antiferromagnetic"}, "notes_on_the_results": {"notes": ["Among the atoms of Mn, Vzz lies along 2 different directions.", "By Löwdin's projections in the DFT code, Mn's d orbitals hold 5.47 electrons, and dxy + dx²−y² − (dxz + dyz)/2 − dz² is −0.03, with z along the axis of Vzz. These counts move charge from anions to cations, so they compare only between sites with like neighbours, and to about 0.03 electron. A positive imbalance makes Vzz more positive, but uneven p orbitals, which aren't counted, often outweigh it.", "At Ba and Se, a coarser mesh of k-points may change the gradient by up to a quarter, or by 0.04 × 10²¹ V/m² where it is small.", "The remaining notes are on the crystal's structure and ground state.", "A non-collinear magnetic order, of which none was calculated, is likely to be lower.", "In its magnetic order, a distortion strains the crystal by up to 0.2%, which is averaged out in the structure that is given.", "The ground state's bands, in r²SCAN+rVV10, touch or overlap only slightly, and that functional can close a real gap."]}, "run_times": {"this_property": ["r²SCAN+rVV10 single point with electric field gradients (20 atoms, 392 k-points, spin-polarised): 62 s on 16 vCPUs (Intel Xeon).", "r²SCAN+rVV10 single point with electric field gradients on a coarser k-mesh as a check (20 atoms, 180 k-points, spin-polarised): 39 s on 16 vCPUs (Intel Xeon).", "r²SCAN+rVV10 single point (20 atoms, 72 k-points, spin-polarised): 45 s on 16 vCPUs (AMD EPYC).", "Together these used 39 vCPU-minutes."]}}